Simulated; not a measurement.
{"formula": "TaPd2", "space_group": "Immm", "property": "surface energy and work function", "of": {"face": "(0 0 1)", "termination": "Pd, with Ta at 1.39 Å beneath it as cut"}, "method": {"name": "r²SCAN on a slab", "program": "dft", "known_error": "In our r²SCAN tests, work functions were 0.2 eV too low on average and up to 0.7 (37 faces of 16 crystals), and five elements' mean surface energies within 21% of measurement; compounds' are untested."}, "notes": ["The surface stress is rough: in our test on one face of a metal, it went from 0.8 to 1.9 N/m with the mesh and the thickness.", "The cut breaks 36.2 Pd–Pd (2.79 Å) and 18.1 Ta–Pd (2.83 Å) bonds per nm², for the two new faces together.", "The slab is bare and stoichiometric. A learned potential (PET-OMat) chose its cut and starting positions, from which r²SCAN relaxed it. A reconstruction may have been missed, and no other thickness was tried.", "The values leave out spin–orbit coupling."], "caution": "The crystal's structure or ground state is in some doubt; see the notes after the results.", "structure": {"cell": {"a": 2.881, "b": 3.83, "c": 8.447}, "sites": [["Ta", "2a", 0, 0, 0], ["Pd", "4i", 0, 0, 0.335]], "relaxed_in": "r²SCAN", "starting_structure": "a measured one from the Crystallography Open Database", "slab": {"atoms": 12, "thickness_A": 16.9, "surface_cell": {"a": 2.88, "b": 3.83, "gamma": 90.0}}}, "values": {"surface_energy_J_per_m2": 2.15, "work_function_eV": 4.76, "tensile_surface_stress_averaged_over_directions_N_per_m": 2.7, "outer_atoms_move_out_from_slab_middle_A": {"Pd": -0.04}}, "ground_state": {"method": "r²SCAN", "program": "dft", "energy_above_hull_meV_per_atom": 0, "magnetic_order": "none"}, "notes_on_the_results": {"notes": ["The remaining notes are on the crystal's structure and ground state.", "Learned potentials relaxed some other structures of this formula and put them higher, and DFT didn't calculate them, so one may still be lower."]}, "run_times": {"this_property": ["The learned potential PET-OMat, screening and relaxations of candidate slabs, 3 runs (at most 112 atoms): from 18 s (1 face) to 51 s (13 faces) on 16 vCPUs, summing to 88 s.", "r²SCAN relaxation in a fixed cell, 3 runs (cell with vacuum): from 29 s (12 atoms, 130 k-points, 4 steps) to 2.7 min (21 atoms, 64 k-points, 6 steps) on 16 vCPUs (AMD EPYC), summing to 4.2 min.", "r²SCAN single point, 3 runs (cell with vacuum): from 17 s (12 atoms, 285 k-points) to 45 s (21 atoms, 144 k-points) on 16 vCPUs, summing to 1.7 min.", "r²SCAN single point, 3 runs (3 atoms): from 15 s (4,176 k-points) to 79 s (4,560 k-points) on 4 vCPUs, summing to 2.0 min.", "Together these used 2.1 vCPU-hours.", "These runs were for 3 cuts of its faces together."]}}